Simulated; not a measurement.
{"formula": "Ag7PaSe6", "space_group": "R3", "property": "relaxed structure and formation energy", "method": {"name": "r²SCAN", "program": "dft", "known_error": "On compounds of Pa to Cm in our tests, with or without rVV10, it missed over 50 measured formation enthalpies by 0.07 to 0.08 eV per atom and 147 volumes by 2.2% on average. Its competing phases and elements may have used any of our builds. Put on one zero, their energies agreed within 0.13 meV per atom in nine of ten, but about one magnetic run in fifty ended in another state."}, "notes": ["A learned potential took the relaxation's first steps, and DFT finished it. No distortion of lower symmetry was looked for, except any that an order of spins or orbitals brings, so the crystal may be unstable against one.", "The values with spin–orbit coupling rest on a further run, with no atom moved. All the others leave it out. With Pa to Cm we haven't tested the coupling's effect on the formation energy against measurement, and it can differ much between functionals and between programs.", "The hull is built from a list of measured and predicted phases of these elements, in the same method. Most of those were relaxed by a learned potential and then loosely by DFT, which in a few left the potential's cell as it was.", "In our tests the cohesive energies of 22 transition metals missed by 0.4 eV per atom on average, and a compound carries its elements' errors in proportion.", "In our tests the cohesive energies of Th to Cm missed by up to 1 eV per atom.", "A label such as Ag1 counts that element's sites, in the structure's order.", "The formation energy is relative to fcc Ag, tetragonal Pa and trigonal Se.", "Our list of phases has no other structure of this formula, so none was compared.", "Few compounds of Pa have been made, so a missing competing phase is likelier than usual.", "Protactinium has no stable isotope, so this crystal is radioactive.", "r²SCAN puts Cu's and Ag's filled d levels too high, so such a compound's gap is typically 0.6 to 1.1 eV too narrow, and can close."], "values": {"formation_energy_eV_per_atom": -0.491, "energy_above_hull_meV_per_atom": 0, "cohesive_energy_eV_per_atom": 3.46, "band_gap_eV": 1.04, "gap_is_direct": false, "least_direct_gap_eV": 1.31, "density_g_per_cm3": 7.22, "volume_Å3_per_atom": 24.0, "magnetic_order": "none", "formation_energy_with_spin_orbit_eV_per_atom": -0.492, "band_gap_with_spin_orbit_eV": 1.03, "least_direct_gap_with_spin_orbit_eV": 1.15, "dimensions_of_bonding": 3, "is_polar": true, "nearest_neighbours_Å": {"Ag–Se": 2.58, "Pa–Se": 2.81}, "neighbours": {"Ag1": "3 Se at 2.72 Å and 6 Ag (3 at 2.88 and 3 at 3.07 Å)", "Ag2": "4 Se at 2.58 to 2.99 Å, 4 Ag at 2.84 to 3.11 Å and 1 Pa at 3.50 Å", "Ag3": "4 Se (3 at 2.63 to 2.67 and 1 at 3.47 Å), 6 Ag at 2.84 to 3.30 Å and 1 Pa at 3.50 Å", "Pa": "6 Se (3 at 2.81 and 3 at 2.85 Å) and 6 Ag at 3.50 Å [PaSe₆ octahedron, angles 82 to 97°]", "Se1": "4 Ag at 2.58 to 2.99 Å and 1 Pa at 2.81 Å", "Se2": "5 Ag (4 at 2.63 to 2.89 and 1 at 3.47 Å) and 1 Pa at 2.85 Å"}, "lowest_mixture_of_other_formulas": [{"formula": "Ag2Se", "space_group": "P2_12_12_1", "share_of_atoms": 0.643, "formation_energy_eV_per_atom": -0.132, "structure_is_from": "the Materials Project"}, {"formula": "AgPaSe3", "space_group": "Cmcm", "share_of_atoms": 0.357, "formation_energy_eV_per_atom": -1.112, "structure_is_from": "our own calculations"}], "energy_above_that_mixture_meV_per_atom": -8}, "structure": {"cell": {"a": 7.481, "c": 20.793}, "sites": [["Ag", "3a", 0, 0, 0], ["Ag", "9b", -0.0002, 0.3742, 0.2389], ["Ag", "9b", -0.0015, 0.7446, 0.3069], ["Pa", "3a", 0, 0, 0.448], ["Se", "9b", 0.0032, 0.6462, 0.8487], ["Se", "9b", 0.0076, 0.3286, 0.3768]], "relaxed_in": "r²SCAN", "before_relaxation": {"source": "a calculated one from the Alexandria database", "space_group": "R3", "cell": {"a": 7.578, "c": 20.742}, "sites": [["Ag", "3a", 0, 0, 0], ["Ag", "9b", 0.0004, 0.3732, 0.2388], ["Ag", "9b", 0, 0.7472, 0.3093], ["Pa", "3a", 0, 0, 0.4496], ["Se", "9b", 0.0019, 0.6458, 0.8498], ["Se", "9b", 0.0042, 0.3261, 0.3791]]}}, "notes_on_the_results": {"notes": ["Through its 3 Se, Ag1 shares edges with 3 Ag, and corners with 6 Ag (Ag–Se–Ag 66 to 126°) and 3 Pa. Through its 4 Se, Ag2 shares edges with 3 Ag and 1 Pa, and corners with 7 Ag (Ag–Se–Ag 66 to 115°) and 2 Pa. Through its 4 Se, Ag3 shares edges with 4 Ag and 1 Pa, and corners with 7 Ag (Ag–Se–Ag 77 to 126°) and 2 Pa. Through its 6 Se, Pa shares edges with 6 Ag, and corners with 15 Ag.", "The relaxed crystal is itself among the listed phases, one from Alexandria.", "No moments survive from a start with parallel spins.", "The band gap is indirect, from a point near k = (0.57, −0.41, 0.95) to Γ. The least direct gap lies at the zone-boundary point k = (0, 0.5, 1). Here k is in the reciprocal axes of the conventional cell."]}, "run_times": {"relaxation_and_ground_state": ["The learned potential PET-MAD, first guess at the structure, which DFT may not use (14 atoms): 12 s on 4 vCPUs (Intel Xeon).", "r²SCAN single point, 3 runs (14 atoms): from 8 s (25 k-points) to 55 s (5×5×5 k-mesh) on 4 vCPUs, summing to 91 s.", "r²SCAN relaxation (14 atoms, 3×3×3 k-mesh, 7 steps): 50 s on 4 vCPUs (Intel Xeon).", "r²SCAN single point with band energies (14 atoms, 3×3×3 k-mesh, bands at 51 k-points): 20 s on 16 vCPUs (Intel Xeon).", "r²SCAN single point with band energies (14 atoms, 3×3×3 k-mesh, bands at 26 k-points): 18 s on 4 vCPUs (AMD EPYC).", "r²SCAN+SOC single point with band energies (14 atoms, 25 k-points, bands at 10 k-points): 22 s on 16 vCPUs (Intel Xeon).", "Together these used 23 vCPU-minutes."]}}